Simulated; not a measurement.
{"formula": "YTi4Ir5", "space_group": "P4/mmm", "property": "magnetic ground state among collinear orders", "method": {"name": "r²SCAN", "program": "dft", "known_error": "On metals with no moment on V to Ni or in an f shell in our tests, it told rightly whether a magnet has a net moment or is an antiferromagnet in 4 of 7, gave moments to 7 of 18 that have no magnetic order, and made weak magnets' moments several times too large. Its competing phases and elements may have used any of our builds. Put on one zero, their energies agreed within 0.13 meV per atom in nine of ten, but about one magnetic run in fifty ended in another state."}, "notes": ["The moments are spins alone, and a site's is that within a sphere whose radius is about 0.4 of its atom's shortest bond.", "A label such as Ti2 counts that element's sites, in the structure's order.", "The values with spin–orbit coupling rest on a further run, with no atom moved and the spins started along c. All the others leave it out.", "The polarisation is averaged over about 0.1 eV."], "caution": "Some of these results are doubtful; see the notes after them.", "structure": {"cell": {"a": 3.096, "c": 16.588}, "sites": [["Y", "1a", 0, 0, 0], ["Ti", "2g", 0, 0, 0.2164], ["Ti", "2g", 0, 0, 0.4069], ["Ir", "1d", 0.5, 0.5, 0.5], ["Ir", "2h", 0.5, 0.5, 0.1318], ["Ir", "2h", 0.5, 0.5, 0.3159]], "relaxed_in": "r²SCAN", "starting_structure": "a calculated one from the Alexandria database"}, "values": {"magnetic_order": "ferromagnetic", "kind_of_order_is_decided_in_this_method": false, "net_moment_μB_per_formula_unit": 0.34, "magnetisation_T": 0.025, "site_moments_μB": {"Ti2": 0.04, "Ir1": 0.14, "Ir3": 0.06}, "spin_polarisation_at_fermi_level_percent": 3, "with_spin_orbit": {"sizes_of_spin_moments_μB": {"Ir": {"from": 0.0, "to": 0.16}}, "net_spin_moment_μB_per_formula_unit": 0.62}, "without_it_on_the_same_k_points": {"sizes_of_spin_moments_μB": {"Ir": {"from": 0.01, "to": 0.25}}, "net_spin_moment_μB_per_formula_unit": 0.86}, "list_of_orders": [{"order": "spins opposed in all of the Ir3–Ir3 pairs at 10.48 Å (0.2 μB on Ir)", "energy_meV_per_magnetic_atom": -4.0}, {"order": "parallel spins (0.2 μB on Ir)", "energy_meV_per_magnetic_atom": -3.9}, {"order": "no moments", "energy_meV_per_magnetic_atom": 0}]}, "ground_state": {"method": "r²SCAN", "program": "dft", "energy_above_hull_meV_per_atom": 62}, "notes_on_the_results": {"notes": ["By their coarse meshes of k-points, the list's energies can be several meV off.", "The magnetic order is undecided, since the lowest states are too close to rank with confidence. One of them has opposed spins and no net moment, and the values are for another. DFT often gives a metal weak moments that the real one lacks, so this one's may not be real.", "No state is clearly lower than this one, of those found from 15 collinear starts. The list's distances and energies, per magnetic atom, are from rougher runs with fewer k-points, on the structure relaxed from parallel spins. With the full k-points, and relaxed only where that promised a gain, the best other state lies within 0.1 meV per magnetic atom of it. One rougher run, whose opposed spins are slight within the atomic spheres, ended 2.4 meV per magnetic atom above parallel spins, and isn't counted among the other states. The atoms that count as magnetic here are 1/5 of the Ir.", "Its states at the Fermi level have no value with spin–orbit coupling, since the ground state and the further runs with it and without it don't all have the same net moment, which may or may not be the coupling's doing."]}}